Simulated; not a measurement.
{"title": "Selective deposition: the packing of a layer of SiMe₃(NMe₂) [(dimethylamino)trimethylsilane] on bare Cu(110)", "series": [{"series": "Selective deposition: a layer of SiMe₃(NMe₂) [(dimethylamino)trimethylsilane] on each surface", "what_changes": "the surface"}, {"series": "Selective deposition: a layer of each inhibitor on bare Cu(110)", "what_changes": "the inhibitor"}], "layer": "a layer of SiC₅H₁₄N from SiMe₃(NMe₂), held by C–Cu and N–Cu bonds", "equation": "SiMe₃(NMe₂) → SiC₅H₁₄N* + ½ H₂", "notation": "A star marks what is bound to the surface.", "method": {"slab": "The slab was cut from the bulk crystal, with 6 atomic layers. The lowest 2 are held at the bulk's places. For this record DFT relaxed all but the 24 held atoms of the slab's 72 (Cu₇₂), in a periodic cell of 10.07 by 10.68 Å at 90° (1.08 nm²) that is 25 Å high.", "dft": "Plane-wave PAW DFT, with a cutoff of 510 eV (around which the plane waves fade out), a 2×2 mesh of k-points shifted from Γ by 0.5 and 0.5 of a step, Gaussian smearing of 0.2 eV and a dipole correction. Each gas is one molecule in a box, at the same cutoff. Structures were converged on r²SCAN+rVV10's own forces, nearly always to 0.04 eV/Å, and to 0.1 unless a doubt says otherwise, by our optimiser, in which a learned potential only chooses the next point. Each energy is then a single point with a search for lower electronic states, magnetic ones included. The values in optB88-vdW, rev-vdW-DF2 and RPBE are such single points on r²SCAN+rVV10's structures, and not those methods' own minima or saddles. RPBE has no dispersion term, so can put a state that dispersion binds, as it does a large adsorbed molecule, far too high.", "form": "Its form is the product of a first reaction on the clean face: scission of one of its C–H bonds. Our rule on r²SCAN+rVV10's rates picked it as the likeliest to last, of the forms that were calculated. The hydrogen that it leaves on the face is taken to go as H₂, with no barrier calculated. The fragment may well go on to lose more, which this layer leaves out.", "search": "Molecules were added one at a time, from 309 starts in all, which the potential PET-MAD (PET-MAD-S 1.6, learned from r²SCAN without spin), with D3(BJ) added, relaxed and ranked. The molecules could change their sites, and evenly spaced starts were tried too. The best were also annealed from 450 K with a second learned potential. At each listed coverage DFT took a few steps from the best few of each search, and relaxed the lowest. A lower packing may exist."}, "known_errors": ["This method's transition states missed our check against measurements: r²SCAN+rVV10 put 18 of 19, mostly of small molecules on silicon and metals, lower against the gas than experiments do, and was off by 0.38 eV on average (76% of their mean size, or 3.7 decades in a rate at 250 °C), and rev-vdW-DF2 by 0.30 eV (59%). A second check judged r²SCAN+rVV10's mean errors by pass marks that we fixed beforehand. Its measurements are mostly of small molecules, and its desorptions mostly of weakly bound ones, near 200 K. The 55 free-energy barriers to desorption from metals were 22% off, mostly too high, which passes, but is no better than guessing one value for all (rev-vdW-DF2 was 30% off, mostly too low, and misses). Without Au and Ag r²SCAN+rVV10's error is 32%, which would miss. The 31 on bare oxides and graphite were 18% off, which passes (rev-vdW-DF2 was 29% off, and misses). The 20 prefactors of desorption were 1.5 decades off, mostly too high, which only just passes, but is no better than guessing one value for all. The 16 free-energy barriers to a first reaction on metals were 26% off, mostly too low, which misses (rev-vdW-DF2 was 26% off, mostly too low, and misses). The 14 free-energy barriers to a layer's decomposition on metals were 51% off, mostly too high, which misses, and is no better than guessing one value for all (rev-vdW-DF2 was 50% off, and misses). The worst was four times too high, in a perfect layer that left its fragments no free site, and 3 more layers gave no value. The 10 chances that a precursor reacts at a collision were 4.2 decades off, too high in 8, which misses, and is no better than guessing one value for all (rev-vdW-DF2 was 4.0 decades off, too high in 8, and misses). About half of those references are our estimates from the dose that saturates a face, whereas the calculation is for its best site. The 12 chances that H₂ or CH₄ reacts at a collision with a metal were 1.6 decades off, too high in 12, which passes (rev-vdW-DF2 was 1.0 decades off, too high in 10, and passes). The 43 full layers' densities were 27% off, which misses. On metals the outcome was right for 42 of 43 molecules that react on heating, and 18 of 27 that leave whole, which misses. Another 5 of its slowest cases hadn't ended. No rate was checked for a precursor of Mo, Ru or Hf, on a native oxide, or for any precursor on a layer.", "Of 30 random early layers that were searched again, twice as hard and from another seed, 28 (nine on conductors) were compared in r²SCAN+rVV10, as the other two had since been given another form. The full layer's count changed in 10 (36%), by one molecule in seven and by two in three, so its density is rough. At the same coverage the mean energy of adding moved by 0.05 eV on average (4% of its mean size), either way. The first molecule's moved by over 0.1 eV in five, and by 0.69 eV (32%) at most.", "Every molecule takes one form, that of the first on the clean face, and counts only if it lies about as close to the face as that. Later reactions, such as further bonds to the face or cross-links, are left out, as are the barriers to adding each molecule. The cell holds a whole number of molecules, so the density comes in steps of 0.93 per nm². A real layer has disorder and gaps that so small a cell can't show.", "Energies are electronic ones, extrapolated to no smearing, with no zero-point, thermal or entropy terms and no spin–orbit coupling. They hold for this slab and coverage, and the slab's size wasn't varied for this case.", "These are calculated steps on ideal slabs, and no forecast of whether or where a film grows, even where the methods agree. A rule that we built on such steps called 22 of 50 published cases of selective deposition rightly (44%), where always saying “no selectivity” gets 25."], "coverages": {"about": "An energy of adding is the equation's, for each molecule that was added since the row before, and is negative where that is favourable. Heights are those of each molecule's top atom above the clean face's four highest heavy atoms. The hidden share and the widest opening (a circle's diameter) are of the molecules' van der Waals spheres, seen from straight above. The spacing is the mean distance to the nearest molecule's foot. Charges are Bader's, for each molecule's largest fragment. All but the energies are r²SCAN+rVV10's.", "in_order": [{"molecules": 0, "per_nm2": 0.0, "dipole_e_Å": -0.02, "work_function_eV": 4.49}, {"molecules": 1, "per_nm2": 0.9, "energy_of_adding_eV": {"r²SCAN+rVV10": -1.01, "rev-vdW-DF2": -0.56, "optB88-vdW": -0.63, "RPBE": 1.06}, "bonds_to_the_face": {"C–Cu": {"for_each_molecule": 2.0, "mean_Å": 2.12}, "N–Cu": {"for_each_molecule": 1.0, "mean_Å": 2.09}}, "heights_Å": [5.2], "spacing_Å": 10.1, "hidden_share": 0.4, "widest_opening_Å": 6.4, "charge_e": -0.37, "dipole_e_Å": 0.56, "work_function_eV": 3.49}, {"molecules": 2, "per_nm2": 1.9, "is": "the full layer", "bonds_to_the_face": {"C–Cu": {"for_each_molecule": 1.5, "mean_Å": 2.09}, "N–Cu": {"for_each_molecule": 1.0, "mean_Å": 2.1}}, "heights_Å": [5.2, 5.3], "spacing_Å": 6.1, "hidden_share": 0.78, "widest_opening_Å": 2.9, "charge_e": -0.4, "dipole_e_Å": 0.73, "work_function_eV": 3.14}, {"molecules": 3, "per_nm2": 2.8, "is": "one more than the full layer", "bonds_to_the_face": {"C–Cu": {"for_each_molecule": 2.0, "mean_Å": 2.14}, "N–Cu": {"for_each_molecule": 0.3, "mean_Å": 2.09}}, "heights_Å": [5.1, 6.5, 6.6], "spacing_Å": 4.4, "hidden_share": 0.9, "widest_opening_Å": 2.7, "charge_e": -0.4, "dipole_e_Å": 0.56, "work_function_eV": 3.41}]}, "full_layer": {"criterion": "By our own criterion the layer is full once further molecules would each gain over 0.5 eV less than the first, on average. That is the least limit that we use.", "molecules": 2, "per_nm2": 1.9, "count_by_each_method_among_the_listed_coverages": {"r²SCAN+rVV10": 2, "rev-vdW-DF2": 2, "optB88-vdW": 2, "RPBE": 2}}, "values": [{"quantity": "the energy of adding the first molecule", "eV": {"r²SCAN+rVV10": -1.01, "rev-vdW-DF2": -0.56, "optB88-vdW": -0.63, "RPBE": 1.06}, "agreement": "The slab's 3 methods with dispersion agree on the sign, and span 0.45 eV, or 45% of r²SCAN+rVV10's value. RPBE, without dispersion, has the opposite sign to r²SCAN+rVV10."}, {"quantity": "the mean energy of adding a molecule, up to the full layer", "eV": {"r²SCAN+rVV10": -0.92, "rev-vdW-DF2": -0.5, "optB88-vdW": -0.62, "RPBE": 1.24}, "agreement": "The slab's 3 methods with dispersion agree on the sign, and span 0.42 eV, or 46% of r²SCAN+rVV10's value. RPBE, without dispersion, has the opposite sign to r²SCAN+rVV10."}], "notes": ["On a 4×4 mesh of k-points, r²SCAN+rVV10 moves the first molecule's energy by +0.04 eV (4%).", "On a 4×4 mesh of k-points, r²SCAN+rVV10 moves the full layer's mean energy by +0.04 eV (4%)."], "structure": {"about": "The full layer as r²SCAN+rVV10 relaxed it, in Å, without the hydrogens on carbon. The vacuum lies along +z.", "cell_in_the_plane": [[10.07, 0.0], [0.0, 10.68]], "molecules": ["Si -2.55 -1.55 14.95; C -1.51 -0.37 13.98; C -4.38 -1.18 14.96; C -2.00 -1.51 16.76; C -0.94 -3.70 14.71; N -2.31 -3.25 14.38; C -3.26 -4.21 14.98", "Si 1.20 2.91 15.14; C -0.36 3.29 14.24; C 1.65 1.10 15.19; C 1.10 3.49 16.93; C 2.53 5.23 14.72; N 2.62 3.79 14.41; C 3.92 3.29 14.90"], "atoms_of_the_face_that_they_are_bonded_to": "Cu 7.58 -0.05 12.25; Cu 7.56 7.20 12.30; Cu -0.06 -0.05 12.24; Cu -0.04 3.55 12.30; Cu 2.54 3.55 12.33"}, "run_times": ["search for a layer's packing with the learned potential PET-MAD and D3(BJ), 3 runs (93 to 135 atoms): 157 to 352 s each on 32 vCPUs (Intel Xeon).", "r²SCAN+rVV10 relaxation, with the learned potential PET-MAD choosing the steps, 3 runs (72 to 93 atoms): 58 to 152 s each on 16 vCPUs (AMD EPYC, Intel Xeon).", "r²SCAN+rVV10 single point, with a search for lower electronic states, 7 runs (72 to 135 atoms): 449 to 622 s each on 16 vCPUs (AMD EPYC, Intel Xeon).", "anneals by molecular dynamics, and relaxations with a learned potential, and not DFT, 3 runs (93 to 135 atoms): 145 to 155 s each on one shared H100.", "r²SCAN+rVV10 start of a relaxation, with the learned potential PET-MAD choosing the steps, 14 runs (93 to 135 atoms): 85 to 384 s each on 16 vCPUs (AMD EPYC, Intel Xeon).", "r²SCAN+rVV10 relaxation of a molecule in the DFT code, with the learned potential PET-MAD choosing the steps, 2 runs (2 to 22 atoms): 13 to 45 s each on 8 vCPUs (AMD EPYC).", "r²SCAN+rVV10 single point of a molecule in the DFT code, with a search for lower electronic states, 2 runs (2 to 22 atoms): 14 to 36 s each on 8 vCPUs (AMD EPYC).", "search for a layer's weakest molecule with the learned potential PET-MAD and D3(BJ) (114 atoms): 30 s on 16 vCPUs (AMD EPYC).", "rev-vdW-DF2 single point, with a search for lower electronic states, 5 runs (72 to 135 atoms): 207 to 1,092 s each on 16 vCPUs (AMD EPYC, Intel Xeon).", "optB88-vdW single point, with a search for lower electronic states, 5 runs (72 to 135 atoms): 201 to 946 s each on 16 vCPUs (AMD EPYC, Intel Xeon).", "RPBE single point, with a search for lower electronic states, 5 runs (72 to 135 atoms): 258 to 628 s each on 16 vCPUs (AMD EPYC, Intel Xeon).", "rev-vdW-DF2 single point of a molecule in the DFT code, with a search for lower electronic states, 2 runs (2 to 22 atoms): 14 to 46 s each on 8 vCPUs (AMD EPYC).", "optB88-vdW single point of a molecule in the DFT code, with a search for lower electronic states, 2 runs (2 to 22 atoms): 14 to 47 s each on 8 vCPUs (AMD EPYC).", "RPBE single point of a molecule in the DFT code, with a search for lower electronic states, 2 runs (2 to 22 atoms): 7 to 24 s each on 8 vCPUs (AMD EPYC).", "r²SCAN+rVV10 single point, with a search for lower electronic states, 2 runs (93 to 114 atoms): 559 to 707 s each on 32 vCPUs (AMD EPYC, Intel Xeon)."]}